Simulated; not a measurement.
{"formula": "TaNb6Ir", "space_group": "Cmmm", "property": "relaxed structure and formation energy", "method": {"name": "r²SCAN", "program": "dft", "known_error": "On alloys and other crystals with few anions or none in our tests, it missed measured formation enthalpies by 0.05 eV per atom and volumes by 1.5% on average. Its competing phases and elements may have used any of our builds. Put on one zero, their energies agreed within 0.13 meV per atom in nine of ten, but about one magnetic run in fifty ended in another state."}, "notes": ["A learned potential took the relaxation's first steps, and DFT finished it. No distortion of lower symmetry was looked for, except any that an order of spins or orbitals brings, so the crystal may be unstable against one.", "The values with spin–orbit coupling rest on a further run, with no atom moved. All the others leave it out.", "The hull is built from a list of measured and predicted phases of these elements, in the same method. Most of those were relaxed by a learned potential and then loosely by DFT, which in a few left the potential's cell as it was.", "In our tests the cohesive energies of 22 transition metals missed by 0.4 eV per atom on average, and a compound carries its elements' errors in proportion.", "The states at the Fermi level are averaged over about 0.1 eV.", "A label such as Nb1 counts that element's sites, in the structure's order.", "The formation energy is relative to bcc Ta, bcc Nb and fcc Ir.", "Our list of phases has no other structure of this formula, so none was compared."], "structure": {"cell": {"a": 6.551, "b": 9.199, "c": 4.602}, "sites": [["Ta", "2a", 0, 0, 0], ["Nb", "4e", 0.25, 0.25, 0], ["Nb", "4h", 0.2527, 0, 0.5], ["Nb", "4j", 0, 0.2483, 0.5], ["Ir", "2b", 0.5, 0, 0]], "relaxed_in": "r²SCAN", "before_relaxation": {"source": "a calculated one from the Alexandria database", "space_group": "Cmmm", "cell": {"a": 6.569, "b": 9.272, "c": 4.618}, "sites": [["Ta", "2a", 0, 0, 0], ["Nb", "4e", 0.25, 0.25, 0], ["Nb", "4h", 0.2521, 0, 0.5], ["Nb", "4j", 0, 0.2487, 0.5], ["Ir", "2b", 0.5, 0, 0]]}}, "values": {"formation_energy_eV_per_atom": -0.227, "energy_above_hull_meV_per_atom": 29, "cohesive_energy_eV_per_atom": 6.94, "band_gap_eV": 0.0, "states_at_fermi_level_per_eV_per_atom": 0.79, "unenhanced_sommerfeld_coefficient_mJ_per_K2_per_mol_of_atoms": 1.87, "density_g_per_cm3": 11.14, "volume_Å3_per_atom": 17.33, "magnetic_order": "none", "formation_energy_with_spin_orbit_eV_per_atom": -0.232, "band_gap_with_spin_orbit_eV": 0.0, "states_at_fermi_level_with_spin_orbit_per_eV_per_atom": 0.79, "dimensions_of_bonding": 3, "is_polar": false, "nearest_neighbours_Å": {"Nb–Ir": 2.81, "Nb–Nb": 2.82, "Ta–Nb": 2.82}, "neighbours": {"Ta": "12 Nb (4 at 2.82, 4 at 2.83 and 4 at 3.24 Å) and 2 Ir at 3.28 Å", "Nb1": "2 Ta at 2.82 Å, 2 Ir at 2.82 Å and 10 Nb (4 at 2.82, 4 at 3.25 and 2 at 3.28 Å)", "Nb2": "2 Ir at 2.81 Å, 10 Nb (4 at 2.82 to 2.83 and 6 at 3.24 to 3.31 Å) and 2 Ta at 2.83 Å", "Nb3": "10 Nb (6 at 2.82, 2 at 2.83 and 2 at 3.28 Å), 2 Ta at 3.24 Å and 2 Ir at 3.26 Å", "Ir": "12 Nb (4 at 2.81, 4 at 2.82 and 4 at 3.26 Å) and 2 Ta at 3.28 Å"}, "lowest_mixture_of_other_formulas": [{"formula": "Nb15Ir", "space_group": "Pm-3m", "share_of_atoms": 0.667, "formation_energy_eV_per_atom": -0.126, "structure_is_from": "our own calculations"}, {"formula": "Ta2NbIr", "space_group": "Ama2", "share_of_atoms": 0.167, "formation_energy_eV_per_atom": -0.525, "structure_is_from": "OQMD"}, {"formula": "TaNb2Ir", "space_group": "Ama2", "share_of_atoms": 0.167, "formation_energy_eV_per_atom": -0.507, "structure_is_from": "OQMD"}], "energy_above_that_mixture_meV_per_atom": 29}, "notes_on_the_results": {"notes": ["No lower state came from starting with parallel spins."]}, "run_times": {"relaxation_and_ground_state": ["The learned potential PET-MAD, first guess at the structure, which DFT may not use (8 atoms): 12 s on 4 vCPUs (AMD EPYC).", "r²SCAN single point, 5 runs (8 atoms): from 10 s (240 k-points, light settings) to 19 s (648 k-points) on 4 vCPUs (AMD EPYC), summing to 67 s.", "r²SCAN relaxation, 2 runs (8 atoms): 9 s (256 k-points, 6 steps) and 11 s (648 k-points, 4 steps) on 16 vCPUs (AMD EPYC).", "r²SCAN single point with band energies (8 atoms, 288 k-points, bands at 260 k-points): 11 s on 16 vCPUs (AMD EPYC).", "r²SCAN single point with density of states (8 atoms, 175 k-points, 1,400-point k-mesh for the density of states): 10 s on 16 vCPUs (AMD EPYC).", "r²SCAN+SOC single point with density of states (8 atoms, 175 k-points, 1,400-point k-mesh for the density of states): 25 s on 16 vCPUs (AMD EPYC).", "Together these used 23 vCPU-minutes."]}}